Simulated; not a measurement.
{"title": "A matched pair for the selective deposition of Mo: Mo(cht)(CO)₃, with BuSH as the inhibitor, on TiN(100) and on SiO₂", "precursor": "Mo(cht)(CO)₃ [tricarbonyl(cycloheptatriene)molybdenum]", "inhibitor": "BuSH [butanethiol]", "co-reactant": "H₂ [hydrogen]", "series": ["Selective deposition: each precursor, after BuSH [butanethiol], on two surfaces. The first is bare TiN(100), and the second is amorphous SiO₂ with 4.1 OH per nm²", "Selective deposition: Mo(cht)(CO)₃ [tricarbonyl(cycloheptatriene)molybdenum], after each inhibitor, on two surfaces. The first is bare TiN(100), and the second is amorphous SiO₂ with 4.1 OH per nm²"], "method": "Plane-wave PAW DFT, on periodic slabs. Learned potentials quenched any glass and proposed the poses and paths, and r²SCAN+rVV10 refined the lowest, so it gives the structures, bond lengths and charges. The other functionals' energies are single points on those structures, with hybrids only where the slab has a gap. A lower pose or path may exist, and only a few sorts of first reaction were searched. On a layer those were up to three sorts at what is left of the surface, and one attack on the inhibitor.", "known_errors": "Such calculations failed our test of whether they predict a measured selectivity. A kinetic rule, which we fixed beforehand, turned their energies into a call of growth on one surface, on the other, or with no selectivity. It was right for 22 of 50 published cases (44%), where always saying “no selectivity” is right for 25. Of the 25 selective cases it got 6 and had 3 backwards, and it called 9 of the other 25 selective. Where all the functionals agreed it was right for 19 of 38. On 24 further cases it got 11, as does that same guess. This tests the slabs, the energies and that rule together, and says nothing of any one energy's accuracy. The simpler comparisons of rates that are given here weren't tested themselves, and neither they nor the methods' agreement should be read as a forecast of whether or where a film grows. Each surface is one small, ideal patch, which is taken to stay as it is. A rate is that of the most reactive site that was found, however scarce, so a face with few such sites can seem as reactive as one with many. Steps, grain boundaries, dirt, later reactions, the precursor's decomposition in the gas and the growth of nuclei are left out, so a ratio of first steps' rates isn't a film's selectivity. This method's transition states missed our check against measurements: r²SCAN+rVV10 put 18 of 19, mostly of small molecules on silicon and metals, lower against the gas than experiments do, and was off by 0.38 eV on average (76% of their mean size, or 3.7 decades in a rate at 250 °C), and rev-vdW-DF2 by 0.30 eV (59%). A second check judged r²SCAN+rVV10's mean errors by pass marks that we fixed beforehand. Its measurements are mostly of small molecules, and its desorptions mostly of weakly bound ones, near 200 K. The 55 free-energy barriers to desorption from metals were 22% off, mostly too high, which passes, but is no better than guessing one value for all (rev-vdW-DF2 was 30% off, mostly too low, and misses). Without Au and Ag r²SCAN+rVV10's error is 32%, which would miss. The 31 on bare oxides and graphite were 18% off, which passes (rev-vdW-DF2 was 29% off, and misses). The 20 prefactors of desorption were 1.5 decades off, mostly too high, which only just passes, but is no better than guessing one value for all. The 16 free-energy barriers to a first reaction on metals were 26% off, mostly too low, which misses (rev-vdW-DF2 was 26% off, mostly too low, and misses). The 14 free-energy barriers to a layer's decomposition on metals were 51% off, mostly too high, which misses, and is no better than guessing one value for all (rev-vdW-DF2 was 50% off, and misses). The worst was four times too high, in a perfect layer that left its fragments no free site, and 3 more layers gave no value. The 10 chances that a precursor reacts at a collision were 4.2 decades off, too high in 8, which misses, and is no better than guessing one value for all (rev-vdW-DF2 was 4.0 decades off, too high in 8, and misses). About half of those references are our estimates from the dose that saturates a face, whereas the calculation is for its best site. The 12 chances that H₂ or CH₄ reacts at a collision with a metal were 1.6 decades off, too high in 12, which passes (rev-vdW-DF2 was 1.0 decades off, too high in 10, and passes). The 43 full layers' densities were 27% off, which misses. On metals the outcome was right for 42 of 43 molecules that react on heating, and 18 of 27 that leave whole, which misses. Another 5 of its slowest cases hadn't ended. No rate was checked for a precursor of Mo, Ru or Hf, on a native oxide, or for any precursor on a layer. The SiO₂ slab isn't in its lowest form. The values here count from the slab as it was prepared, unless they say otherwise.", "definitions": "Energies are electronic ones, in eV, with no zero-point term. A binding energy, a top and a reaction energy count from the surface and the molecule apart, and are negative where they lie lower. A reaction's top is its highest saddle, or what stands in for one, and its products may lie higher still. Its barrier is that top above the whole molecule's bound state, as it's given. No barrier was searched between that state and the gas or a path's start, so the desorption barrier is taken as the binding's size. A reaction's values are those of the site where its path was followed, and its product may lie lower at another. A table of the fastest reaction's rates takes each method's own fastest at each temperature. But on a layer each reaction's way in from the gas was followed too, and gives the top where it's the harder step. A layer's loss counts from the intact layer, with any co-reactant apart. It's that of one of the better-held molecules, so a weaker one may go sooner, and the last ones later. A method that has no value for it is given r²SCAN+rVV10's in the fates. Those and the uptakes are a freshly dosed layer's, before any co-reactant. A star marks what is bound to the surface, and ·H a molecule or ligand that has taken up a hydrogen.", "rates": {"about": "Rates are by transition-state theory, from each named method's energies on r²SCAN+rVV10's structures, with a value for each temperature. The spread is the range of the methods' logarithms. rev-vdW-DF2 and optB88-vdW are close kin, so their agreement shows little. Gases are ideal, with their translation, rigid rotation, symmetry number and spin. Calculated vibrations are r²SCAN+rVV10's harmonic ones, of the whole molecule and of the surface's light atoms that it engages. A small imaginary one counts as real, and any under 50 cm⁻¹ is raised to that. Estimated vibrations come from a rule of ours, which turns a gas's rigid motions into soft vibrations and is fitted to calculated ones, so their prefactors are only typical ones. On 919 calculated states, most of them outside that fit, it misses the free energy's thermal part by 12% on average (about 13-fold in a rate at 280 °C), and by far more with bulky ligands, so it's shifted to match a like calculated state where there is one. For a bulky precursor that is bonded or reacting on an insulator's layer, that shift instead comes from fits of ours to how tightly its structure is held, made on about 4,000 calculated states. With each face left out in turn, they miss those states' thermal part by 5% on average (about threefold in a rate at 250 °C). They're less sure in the most crowded states, and at a top that is no saddle. On a conductor's layer the same fits are used, and are less sure, since they were made on insulators. They're corrected there by half of their mean miss on the clean face, for that precursor or else for others. Every site is taken to cover 0.2 nm², to match the calculated one, to ignore its neighbours and to trap each molecule that strikes it while it's empty. Desorption follows from that by detailed balance. “At once” marks a constant over kT/h, about 10¹³ s⁻¹, where this theory fails and no spread is given. A reaction's rate is how fast an unreacted site is converted for good, if that were its only reaction. A product can fall back until its by-product leaves, or until a further step uses it up, which is assumed to take a second. Only the time that a site spends unreacted is counted, so a rate can exceed that step's. A layer's group that leaves as a molecule counts as lost only once it's in the gas. An H atom that splits off an arriving molecule on a metal is assumed not to return. The rate includes the wait for a molecule, so it can't exceed the collisions, and methods that all reach that limit may still differ on the barrier. Tunnelling, other conformers and a weakly bound molecule's free gliding are left out, so the spread isn't the whole error. These are single steps on an ideal face, and not rates of growth.", "celsius": [150, 250, 350], "pressures_Pa": {"precursor": 10, "inhibitor": 100, "co-reactant": 100}}, "surfaces": {"TiN(100)": {"is": "bare TiN(100)", "work_function_eV": {"r²SCAN+rVV10": 2.79}}, "SiO₂": {"is": "amorphous SiO₂ with 4.1 OH per nm²", "note": "This is one patch of 1.5 nm² of one glass, whose sites differ from each other and from other patches'. It has strained small rings, and hollows about 5 Å deep.", "slab's_band_edges_from_the_vacuum_eV": {"r²SCAN+rVV10": {"highest_filled": -8.15, "lowest_empty": -1.93}, "HSE06-D3(BJ)": {"highest_filled": -9.09, "lowest_empty": -1.75}}}}, "precursor_on_the_clean_surfaces": {"TiN(100)": {"cell": "1.16 nm², 104 atoms before the gas, 3×3 k-points and 540 eV", "doubts": ["Some of these results are doubtful; see the notes after them."], "whole_molecule": {"held_by": "1 bond between its Mo and the face's N and 3 bonds between its C and the face's Ti", "shortest_distances_Å": {"its Mo to the face's N": 2.1, "its C to the face's Ti": 2.57}, "its_most_stretched_bond": "Mo–C, by 92%", "bader_charge_of_the_bound_molecule_e": -1.02, "binding_energy_eV": {"r²SCAN+rVV10": -2.32, "rev-vdW-DF2": -1.86, "optB88-vdW": -2.1, "spread": "0.46 eV (20%)"}, "vibrations": "calculated", "desorption": {"log10_prefactor_per_second_at_250_C": 19.4, "log10_rate_constant_per_second": {"r²SCAN+rVV10": [-7.8, -2.6, 0.9], "rev-vdW-DF2": [-2.3, 1.9, 4.7], "optB88-vdW": [-5.2, -0.4, 2.7], "spread": [5.5, 4.5, 3.8]}}}, "fastest_reaction_by_r²SCAN+rVV10_at_250_C": {"equation": "Mo(cht)(CO)₃ → Mo(cht)(CO)₂* + CO*", "doubts": ["Its top is the highest structure on the lowest way through all that DFT's search calculated, and may be no true saddle.", "Some of these results are doubtful; see the notes after them."], "sort": "scission of its Mo–CO bond", "lengths_at_its_top_Å": {"Mo–C, parting": 2.22}, "bader_charge_of_the_gas's_atoms_at_its_end_e": -1.18, "reaction_energy_eV": {"r²SCAN+rVV10": -2.63, "rev-vdW-DF2": -2.12, "optB88-vdW": -2.36, "spread": "0.51 eV (19%)"}, "vibrations": "calculated", "log10_prefactor_per_second_at_250_C": 13.5, "notes_on_the_results": {"doubts": ["An approximate top stands in for its transition state, so its rate is rough. By r²SCAN+rVV10 at 250 °C its product mostly falls back, so its rate rests on the assumed further step, and would be higher if that is quicker.", "Its reaction energy is that of a lower form of the product, to which no way was calculated."]}}, "other_reactions": [{"equation": "Mo(cht)(CO)₃ → MoC₁₀H₈O₃*, with new covalent bonds", "r²SCAN+rVV10": {"reaction_energy_eV": -1.68}, "notes_on_the_results": {"doubts": ["At 250 °C its product mostly falls back."]}}, {"equation": "Mo(cht)(CO)₃ → C₁₀H₇MoO₃* + H*, by C–H scission, on the face's metal atoms", "r²SCAN+rVV10": {"reaction_energy_eV": -1.13}}, {"equation": "Mo(cht)(CO)₃ → C₁₀H₇MoO₃* + H*, by C–H scission, with the H going to the face's N", "doubts": ["Some of these results are doubtful; see the notes after them."], "r²SCAN+rVV10": {"reaction_energy_eV": -0.84}, "notes_on_the_results": {"doubts": ["At 250 °C its product mostly falls back.", "Its reaction energy is that of a lower form of the product, to which no way was calculated."]}}], "notes_on_the_results": {"doubts": ["The bound molecule has a bond far longer than in the gas (Mo–C, by 92%), so it's only loosely called whole. Its binding, and the barriers that count from it, are those of a molecule that has already opened or partly come apart."]}}, "SiO₂": {"cell": "1.45 nm², 101 atoms before the gas, 1×1 k-points and 540 eV", "doubts": ["The loss of its triene wasn't among the sorts that were searched, and might be faster than any that is given."], "whole_molecule": {"held_by": "2 hydrogen bonds between its O and the face's H", "shortest_distances_Å": {"its O to the face's H": 1.8}, "its_most_stretched_bond": "Mo–C, by 3%", "bader_charge_of_the_bound_molecule_e": 0.03, "binding_energy_eV": {"r²SCAN+rVV10": -1.15, "rev-vdW-DF2": -1.04, "optB88-vdW": -1.39, "HSE06-D3(BJ)": -1.27, "ωB97M-V": -1.16, "spread": "0.35 eV (30%)"}, "vibrations": "calculated", "desorption": {"log10_prefactor_per_second_at_250_C": 19.2, "log10_rate_constant_per_second": {"r²SCAN+rVV10": [6.8, 9.2, 10.8], "rev-vdW-DF2": [8.1, 10.3, 11.7], "optB88-vdW": [4.0, 6.9, 8.8], "HSE06-D3(BJ)": [8.0, 9.8], "ωB97M-V": [6.7, 9.1, 10.7]}}}, "fastest_reaction_by_r²SCAN+rVV10_at_250_C": {"equation": "O–H* + Mo(cht)(CO)₃ → O–Mo(CO)₃(cht·H)*", "doubts": ["Some of these results are doubtful; see the notes after them."], "sort": "addition of the face's O–H to its cht ligand and its Mo", "lengths_at_its_top_Å": {"O–H, parting": 1.39, "H–C, forming": 1.4, "Mo–O, forming": 3.32}, "bader_charge_of_the_gas's_atoms_at_its_end_e": 0.75, "reaction_energy_eV": {"r²SCAN+rVV10": -1.12, "rev-vdW-DF2": -1.01, "optB88-vdW": -1.33, "HSE06-D3(BJ)": -1.15, "ωB97M-V": -1.28, "spread": "0.32 eV (29%)"}, "vibrations": "calculated", "log10_prefactor_per_second_at_250_C": 13.8, "notes_on_the_results": {"doubts": ["By r²SCAN+rVV10 at 250 °C its product mostly falls back, so its rate rests on the assumed further step, and would be higher if that is quicker.", "A path with a saddle 0.14 eV lower was passed over, for its poorer product or its other stages."]}}, "other_reactions": [{"equation": "Mo(cht)(CO)₃ → Mo(cht)(CO)₂* + CO", "r²SCAN+rVV10": {"reaction_energy_with_the_by_product_in_the_gas_eV": 0.73}}]}}, "inhibitor_on_the_clean_surfaces": {"TiN(100)": {"cell": "1.16 nm², 104 atoms before the gas, 3×3 k-points and 510 eV", "whole_molecule": {"held_by": "1 bond between its S and the face's Ti", "shortest_distances_Å": {"its S to the face's Ti": 2.68}, "bader_charge_of_the_bound_molecule_e": -0.04, "binding_energy_eV": {"r²SCAN+rVV10": -1.06, "rev-vdW-DF2": -0.93, "optB88-vdW": -1.07, "spread": "0.14 eV (13%)"}, "vibrations": "calculated", "desorption": {"log10_prefactor_per_second_at_250_C": 17.6, "log10_rate_constant_per_second": {"r²SCAN+rVV10": [6.0, 8.3, 9.8], "rev-vdW-DF2": [7.6, 9.6, 10.8], "optB88-vdW": [5.9, 8.2, 9.7], "spread": [1.7, 1.4, 1.1]}}}, "fastest_reaction_by_r²SCAN+rVV10_at_250_C": {"equation": "BuSH → SBu* + H*, by S–H scission, with the H going to the face's N", "doubts": ["Some of these results are doubtful; see the notes after them."], "sort": "scission of its S–H bond at the face's N", "lengths_at_its_top_Å": {"S–H, parting": 1.55, "H–N, forming": 1.45}, "bader_charge_of_the_gas's_atoms_at_its_end_e": -0.27, "vibrations": "calculated and estimated", "log10_prefactor_per_second_at_250_C": 13.4, "notes_on_the_results": {"doubts": ["By r²SCAN+rVV10 at 250 °C its H could return within a second, so its rate holds only if that H is carried off."]}}, "other_reactions": [{"equation": "BuSH → SBu* + H*, by S–H scission, on the face's metal atoms"}, {"equation": "BuSH → SH* + C₄H₉*"}]}, "SiO₂": {"cell": "1.45 nm², 101 atoms before the gas, 1×1 k-points and 540 eV", "whole_molecule": {"held_by": "2 hydrogen bonds between its S and the face's H", "shortest_distances_Å": {"its S to the face's H": 2.17}, "bader_charge_of_the_bound_molecule_e": 0.09, "binding_energy_eV": {"r²SCAN+rVV10": -0.94, "rev-vdW-DF2": -0.9, "optB88-vdW": -1.14, "HSE06-D3(BJ)": -1.03, "ωB97M-V": -0.94, "spread": "0.24 eV (26%)"}, "vibrations": "calculated", "desorption": {"log10_rate_constant_per_second": {"r²SCAN+rVV10": [7.6, 9.5, 10.8], "rev-vdW-DF2": [8.1, 9.9, 11.1], "optB88-vdW": [5.2, 7.5, 9.1], "HSE06-D3(BJ)": [6.5, 8.6, 10.0], "ωB97M-V": [7.6, 9.5, 10.8], "spread": [2.9, 2.4, 2.0]}}}, "fastest_reaction_by_r²SCAN+rVV10_at_250_C": {"equation": "OH* + BuSH → SBu* + H₂O", "sort": "condensation of its S–H with the face's O–H group", "lengths_at_its_top_Å": {"S–H, parting": 1.68, "Si–O, parting": 1.74, "H–O, forming": 1.16, "Si–S, forming": 2.47}, "desorption_barrier_of_the_by_product_eV": {"r²SCAN+rVV10": 0.2, "rev-vdW-DF2": 0.06, "optB88-vdW": 0.13, "HSE06-D3(BJ)": 0.06, "ωB97M-V": 0.17, "spread": "0.14 eV (70%)"}, "vibrations": "calculated", "log10_prefactor_per_second_at_250_C": 11.9}, "other_reactions": [{"equation": "BuSH → SBu* + H*, by S–H scission, opening one of the face's Si–O bonds", "notes_on_the_results": {"doubts": ["At 250 °C its product mostly falls back.", "A path with a saddle 0.12 eV lower was passed over, for its poorer product or its other stages."]}}]}}, "inhibitor_layers": {"TiN(100)": {"form": "a layer of C₄H₉S from BuSH, held by S–Ti bonds (BuSH → C₄H₉S* + ½ H₂)", "doubts": ["Some of these results are doubtful; see the notes after them."], "molecules_in_the_cell": 10, "molecules_per_nm2": 5.6, "height_Å": 7.6, "bonds_to_the_face": {"S–Ti": {"for_each_molecule": 1.8, "mean_Å": 2.59}}, "share_of_the_face_hidden_from_above": 1.0, "widest_opening_from_above_Å": 0.1, "widest_opening_with_one_missing_Å": 0.3, "energy_of_adding_the_first_eV": {"r²SCAN+rVV10": -1.57, "rev-vdW-DF2": -1.33, "optB88-vdW": -1.49, "spread": "0.24 eV (15%)"}, "loss_by_heat": {"equation": "C₄H₉S* → C₄H₉* + S*", "doubts": ["Like thiolates on this face pass their alkyl to a neighbour's S, over far lower tops. No such path was calculated here, so the layer may go sooner than this.", "Some of these results are doubtful; see the notes after them."], "reaction_energy_eV": {"r²SCAN+rVV10": 2.25, "rev-vdW-DF2": 2.47, "optB88-vdW": 2.38, "spread": "0.22 eV (10%)"}, "vibrations": "calculated and estimated", "notes_on_the_results": {"doubts": ["By r²SCAN+rVV10 at 250 °C its product mostly falls back, so its rate of crossing is an upper limit on its decomposing by this path.", "A stretch of its way has no located saddle, and a higher one may lie there.", "In C₄H₉S* → C₄H₉* + S* nothing was followed to the gas. Its products lie where the path ended, which may be far above their lowest places. So the molecule may decompose nearly as fast as it crosses that top.", "The layer is crowded, in that its weakest molecule gains up to 0.6 eV less than a lone one in r²SCAN+rVV10. Any one molecule's loss can relieve that, so a fast loss may only thin the layer."]}}, "loss_by_H₂": {"equation": "C₄H₉S* + H₂ → BuSH + H* (one of its paths)", "doubts": ["Some of these results are doubtful; see the notes after them."], "vibrations": "calculated", "notes_on_the_results": {"doubts": ["A stretch of its way has no located saddle, and a higher one may lie there.", "This is of H₂'s binding. No bound state of the whole molecule was found.", "The layer is crowded, in that its weakest molecule gains up to 0.6 eV less than a lone one in r²SCAN+rVV10. Any one molecule's loss can relieve that, so a fast loss may only thin the layer."]}}, "notes_on_the_results": {"doubts": ["The program warned of the cell with 8 molecules (density in vacuum).", "The program warned of the cell with 10 molecules (density in vacuum).", "The program warned of the cell with 11 molecules (density in vacuum)."]}}, "SiO₂": {"form": "a layer of C₄H₉S from BuSH, held by S–Si bonds, in place of some of the face's OH (BuSH + OH* → C₄H₉S* + H₂O)", "molecules_in_the_cell": 5, "molecules_per_nm2": 3.4, "height_Å": 3.5, "bonds_to_the_face": {"S–Si": {"for_each_molecule": 1.0, "mean_Å": 2.11}}, "share_of_the_face_hidden_from_above": 0.94, "widest_opening_from_above_Å": 1.6, "widest_opening_with_one_missing_Å": 2.4, "face's_protons_left_in_the_cell": {"O–H": 1}, "energy_of_adding_the_first_eV": {"r²SCAN+rVV10": 0.24, "rev-vdW-DF2": 0.19, "optB88-vdW": 0.06, "HSE06-D3(BJ)": 0.06, "ωB97M-V": 0.2, "spread": "0.18 eV (75%)"}, "notes_on_the_results": {"doubts": ["By r²SCAN+rVV10 this form wouldn't be taken up in 100 s at 100 Pa and then stay for a second, between 100 and 300 °C, so the layer may not form.", "At 200 °C, with the inhibitor at 100 Pa and what it gives off at 0.1 Pa, this layer's free energy is about 1.7 eV a cell above that of the clean face, by r²SCAN+rVV10 and a lone molecule's thermal terms. So it would fill only with more of the inhibitor, or less of that gas."]}}}, "precursor_on_a_full_layer": {"TiN(100)": {"cell": "1.78 nm², with 300 atoms in the slab and its layer, 2×2 k-points and a cutoff of 540 eV", "not_searched": ["The clean face's reaction Mo(cht)(CO)₃ → C₁₀H₇MoO₃* + H*, by C–H scission, with the H going to the face's N wasn't searched here.", "The clean face's reaction Mo(cht)(CO)₃ → MoC₁₀H₈O₃*, with new covalent bonds wasn't searched here."], "whole_molecule": {"held_by": "no bond or hydrogen bond, going by distances", "shortest_distances_Å": {"its H to an inhibitor's H": 2.26}, "height_of_its_Mo_above_the_undisturbed_layer's_highest_heavy_atom_Å": 4.0, "bader_charge_of_the_bound_molecule_e": -0.01, "binding_energy_eV": {"r²SCAN+rVV10": -0.45, "rev-vdW-DF2": -0.39, "optB88-vdW": -0.59, "spread": "0.20 eV (44%)"}, "vibrations": "estimated", "desorption": {"log10_rate_constant_per_second": {"r²SCAN+rVV10": ["at once", "at once", "at once"], "rev-vdW-DF2": ["at once", "at once", "at once"], "optB88-vdW": [12.2, "at once", "at once"]}}}, "notes_on_the_results": {"doubts": ["The search met a form of the layer that lies 0.61 eV below the one that it was given, and its energies count from that."]}}, "SiO₂": "It wasn't calculated, since this layer isn't shown to stay at any of these temperatures, by any of the methods."}, "precursor_on_a_layer_with_one_molecule_missing": {"TiN(100)": {"cell": "1.78 nm², with 286 atoms in the slab and its layer, 2×2 k-points and a cutoff of 540 eV", "not_searched": ["The clean face's reaction Mo(cht)(CO)₃ → C₁₀H₇MoO₃* + H*, by C–H scission, with the H going to the face's N wasn't searched here.", "The clean face's reaction Mo(cht)(CO)₃ → MoC₁₀H₈O₃*, with new covalent bonds wasn't searched here."], "whole_molecule": {"held_by": "no bond or hydrogen bond, going by distances", "shortest_distances_Å": {"its H to an inhibitor's H": 2.17}, "height_of_its_Mo_above_the_undisturbed_layer's_highest_heavy_atom_Å": 2.8, "bader_charge_of_the_bound_molecule_e": 0.0, "binding_energy_eV": {"r²SCAN+rVV10": -0.58, "rev-vdW-DF2": -0.49, "optB88-vdW": -0.73, "spread": "0.24 eV (41%)"}, "vibrations": "estimated", "desorption": {"log10_rate_constant_per_second": {"r²SCAN+rVV10": [12.4, "at once", "at once"], "rev-vdW-DF2": ["at once", "at once", "at once"], "optB88-vdW": [10.5, 12.0, 12.9]}}}, "notes_on_the_results": {"doubts": ["The search met a form of the layer that lies 0.19 eV below the one that it was given, and its energies count from that."]}}, "SiO₂": "It wasn't calculated, since this layer isn't shown to stay at any of these temperatures, by any of the methods."}, "comparison": {"about": "These are calculated steps on ideal slabs, and no forecast of whether or where a film grows, even where the methods agree. A rule that we built on such steps called 22 of 50 published cases of selective deposition rightly (44%), where always saying “no selectivity” gets 25. What follows comes from the same states as the rates above. The precursor's uptake is how often an empty site gains it for at least a second. Where the bound molecule stays that long, every collision is assumed to count, less any that a calculated saddle before that state turns back. Otherwise it's the collisions times the chance of its likeliest reaction that leaves its central atom there. It has a range where a product can fall back or carry that atom off, or where the whole molecule, if it ignored its neighbours, would fill most sites but leaves within a second, as the further step that uses that state up takes a second or no time. Where r²SCAN+rVV10 has a by-product leave within that second, its calculated exit is the further step, and gives no range. By our own criterion the inhibitor stays where a lone molecule takes the layer's form within 100 s at 100 Pa, and then can't return to the gas within a second. A form that loses an H to a metal, or an acidic one to a bare metallic nitride's N or a metal's adsorbed O (whose hop to the metal is assumed), stays instead unless it's over 0.2 eV uphill in free energy, with that H adsorbed or gone as H₂ at 0.1 Pa, and always where we lack the H's energy. The layer is then taken to be complete, unless heat removes one of its molecules, or takes one over the top of a scission on a metal (other than a β hydrogen's), within a second, which may only thin it, and the precursor then has no rate. Nor has it where a form that wouldn't last crosses such a top, or loses one of two fragments other than H, sooner than it returns to the gas. Otherwise, where no form stays the surface is taken to be clean, though a few molecules may still break there, and where only another form does, whose layer wasn't calculated, the precursor has no rate. A layer is full by our own cut-off on what a further molecule gains, and a missing molecule's site is as it was before the inhibitor came. Further bonds, cross-links and reactions of a molecule's leftover ligands are left out, and only a few sorts of loss were searched. A form that has given off a by-product is assumed not to return, though on a hydroxylated oxide it might, by taking a neighbouring OH's proton.", "the_inhibitor's_fate": {"TiN(100)": {"note": "These leave out a possible way of decomposing, which wasn't searched.", "r²SCAN+rVV10": ["stays", "stays", "stays"], "rev-vdW-DF2": ["stays", "stays", "stays"], "optB88-vdW": ["stays", "stays", "stays"]}, "SiO₂": {"r²SCAN+rVV10": ["reacts too slowly to stay", "reacts too slowly to stay", "reacts too slowly to stay"], "rev-vdW-DF2": ["reacts too slowly to stay", "reacts too slowly to stay", "reacts too slowly to stay"], "optB88-vdW": ["reacts too slowly to stay", "reacts too slowly to stay", "reacts too slowly to stay"], "HSE06-D3(BJ)": ["reacts too slowly to stay", "reacts too slowly to stay", "reacts too slowly to stay"], "ωB97M-V": ["reacts too slowly to stay", "reacts too slowly to stay", "reacts too slowly to stay"]}}, "log10_of_the_precursor's_uptake_on_TiN(100)_over_that_on_SiO₂": {"without the inhibitor": {"r²SCAN+rVV10": [6.4, "5.8 to 8.5", "5.7 to 10.0"], "rev-vdW-DF2": ["5.8 to 7.6", "5.7 to 9.6", "3.5 to 11.0"], "optB88-vdW": ["0.0 to 3.7", "2.8 to 6.5", "2.8 to 7.9"], "spread": [6.4, 3.1, 3.1]}}, "at_250_C": {"the inhibitor": "By r²SCAN+rVV10, on TiN(100) the inhibitor stays, and on SiO₂ it reacts too slowly to stay. On TiN(100) the layer's form lasts only if the H that it loses is carried off. On TiN(100) the layer may decompose far sooner than calculated, by a scission that wasn't searched.", "without the inhibitor": "By r²SCAN+rVV10, on TiN(100) the precursor binds by 2.3 eV and stays, and is assumed to be taken up at every collision, which is an upper limit, as any barrier on its way in is left out. On TiN(100) its bound state already has a bond far longer than in the gas, and so is partly reacted. On SiO₂ the precursor is taken up by reacting (O–H* + Mo(cht)(CO)₃ → O–Mo(CO)₃(cht·H)*), at about 10^-4 s⁻¹, or at about 10^-2 s⁻¹ if that product, which can fall back, is used up at once. On SiO₂ that reaction may have an easier way than the one that is given, so the rate may be too low. Its calculated uptake is at least tenfold faster on TiN(100) by all 3 methods."}}, "run_times": {"about": "Measured hours of all the calculations that this pair draws on, most of which other records share. A card is a GPU.", "programs": ["dft", "dft", "PET-MAD-S 1.6.0", "simple-dftd3 1.7"], "r²SCAN+rVV10": {"core_hours": 2645.31, "card_hours": 2.23}, "rev-vdW-DF2": {"core_hours": 231.71}, "optB88-vdW": {"core_hours": 310.04}, "HSE06-D3(BJ)": {"core_hours": 0.22, "card_hours": 0.12}, "ωB97M-V": {"core_hours": 0.59, "card_hours": 0.24}, "searches, and other runs": {"core_hours": 1054.32, "card_hours": 0.28}}}